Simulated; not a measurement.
{"formula": "Rh2CoSb", "space_group": "I4/mmm", "property": "Mössbauer parameters", "of": {"nucleus": "121Sb"}, "method": {"name": "r²SCAN", "program": "dft", "known_error": "In our tests its isomer shifts missed 16 measured ones by 0.5 mm/s on average, and its quadrupole couplings missed 83 measured ones of various elements, three of them Sb's, by 10% in the median."}, "notes": ["The parameters are for atoms at rest. Velocities are for the γ ray of 37.13 keV. The coupling is eQVzz, for the ground level's tabulated quadrupole moment Q of −543 mb (Stone, IAEA, INDC(NDS)-0833, 2021).", "The hyperfine field rests on the calculated magnetic order, leaves out its orbital and dipolar parts, and isn't given as a value. At Sb in Pd₂MnSb it was 15% too large (Phys. Rev. C 13, OSTI 7362589).", "The isomer shift is against InSb, from the density at the nucleus by a straight line that is fitted to the measured shifts of 16 sites. In our tests that line put InSb itself at +0.47 mm/s, and not at zero. How well it ranks similar crystals hasn't been tested.", "Spin–orbit coupling is left out, which can move the gradients at and beside Sb. In our tests it moved some heavy elements' by next to nothing, and Bi's in Bi₂Se₃ by over half.", "The gradients are those of the magnetic state, whose order, uneven filling of the orbitals or slight distortion can give a site a gradient or an asymmetry that the structure's symmetry forbids.", "The remaining notes are on the crystal's structure and ground state.", "r²SCAN puts the magnetic metals Cr, Fe and Co too low in energy beside many of their compounds, so one that has been made can seem unstable, most of all where that element is among its competing phases.", "r²SCAN can give a metal moments that are too large, or that the real one lacks, and can choose the wrong order."], "values": {"sites": {"Sb": {"isomer_shift_mm_per_s": 3.22, "quadrupole_coupling_mm_per_s": 2.86, "Vzz_1e21_V_per_m2": -6.53, "asymmetry": 0, "Vzz_axis": "along c", "contact_hyperfine_field_T": null}}}, "structure": {"cell": {"a": 4.026, "c": 7.189}, "sites": [["Rh", "4d", 0, 0.5, 0.25], ["Co", "2a", 0, 0, 0], ["Sb", "2b", 0, 0, 0.5]], "relaxed_in": "r²SCAN", "starting_structure": "a calculated one from the Materials Cloud three-dimensional crystals database, as copied in the data set Massive Atomic Diversity"}, "ground_state": {"method": "r²SCAN", "program": "dft", "energy_above_hull_meV_per_atom": 46, "magnetic_order": "ferromagnetic"}, "notes_on_the_results": {"notes": ["At Sb the calculation gives a contact hyperfine field of −4.8 T, counted as positive along the crystal's net spin moment.", "By Löwdin's projections, Sb's valence shell holds 1.49 s and 3.40 p electrons, of which the p orbital along the axis of Vzz holds 1.16 electrons, and the two across it 1.12 each on average. These counts move charge from anions to cations, so they compare only between sites with like neighbours, and to about 0.03 electron. In our tests an imbalance of under 0.2 electron followed the gradient poorly. In a few test crystals an s electron was worth about −19 mm/s of shift, and a p electron +1."]}, "run_times": {"this_property": ["r²SCAN single point with electric field gradients, 2 runs (4 atoms, spin-polarised): 40 s (6,400 k-points) and 53 s (18,000 k-points) on 16 vCPUs (AMD EPYC).", "r²SCAN single point (4 atoms, 3,888 k-points, spin-polarised): 46 s on 4 vCPUs (AMD EPYC).", "Together these used 28 vCPU-minutes."]}}